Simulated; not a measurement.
{"formula": "Y3Si2O8Cl", "space_group": "Pnma", "property": "surface energy and band edges", "of": {"face": "(1 0 0)", "termination": "YO2, with 2 O at 0.22 Å beneath it as cut"}, "method": {"name": "r²SCAN on a slab, with HSE06 for the band edges that are marked so", "program": "dft", "known_error": "In our tests on ten faces, ionisation energies were on average 0.4 eV off in HSE06 and 0.8 in r²SCAN, and up to 1.1 and 1.7 too low (MgO), and seven faces' affinities 0.3 and 0.4 eV off on average, and up to 0.9 and 1.2; the surface energy is untested."}, "notes": ["The band edges are the crystal's own, and leave out the face's states in the gap.", "The cut breaks 10.9 Y–O (2.22 to 2.31 Å) and 1.8 Y–Cl (2.79 Å) bonds per nm², for the two new faces together.", "The slab is bare and stoichiometric. A learned potential (PET-OMat) chose its cut and starting positions, from which r²SCAN relaxed it, with its middle held. A reconstruction may have been missed.", "The remaining notes are on the crystal's structure and ground state.", "The gap in r²SCAN is typically 20 to 30% too narrow, by our tests."], "caution": "Some of these results are doubtful; see the notes after them.", "structure": {"cell": {"a": 6.854, "b": 17.755, "c": 6.182}, "sites": [["Y", "4c", 0.2074, 0.25, 0.1163], ["Y", "8d", 0.0136, 0.5903, 0.3725], ["Si", "8d", 0.0225, 0.5997, 0.8785], ["O", "8d", 0.0112, 0.5306, 0.7098], ["O", "8d", 0.0331, 0.6759, 0.725], ["O", "8d", 0.1684, 0.1178, 0.9689], ["O", "8d", 0.1961, 0.5947, 0.0537], ["Cl", "4c", 0.4591, 0.25, 0.7622]], "relaxed_in": "r²SCAN", "starting_structure": "a measured one from the Crystallography Open Database", "slab": {"atoms": 168, "thickness_A": 20.6, "surface_cell": {"a": 6.18, "b": 17.75, "gamma": 90.0}}}, "values": {"surface_energy_J_per_m2": 1.14, "ionisation_energy_eV": 6.83, "electron_affinity_eV": 1.62, "ionisation_energy_hse06_eV": 7.6, "electron_affinity_hse06_eV": 1.28, "gap_at_face_eV": 2.76, "filled_surface_states_above_valence_top_eV": 0.84, "empty_surface_states_below_conduction_bottom_eV": 1.6, "tensile_surface_stress_averaged_over_directions_N_per_m": 0.2, "outer_atoms_move_out_from_slab_middle_A": {"O": -0.02, "Y": -0.46}}, "ground_state": {"method": "r²SCAN", "program": "dft", "energy_above_hull_meV_per_atom": 0, "magnetic_order": "none"}, "notes_on_the_results": {"notes": ["The surface stress isn't converged with thickness: a thinner slab gives 0.6 N/m.", "The remaining notes are on the crystal's structure and ground state.", "Learned potentials relaxed some other structures of this formula and put them higher, and DFT didn't calculate them, so one may still be lower."]}, "run_times": {"this_property": ["The learned potential PET-OMat, first guess at the structure, which DFT may not use (56 atoms): 11 s on 4 vCPUs (Intel Xeon).", "The learned potential PET-OMat, screening and relaxations of candidate slabs, 4 runs: from 5.6 min (at most 128 atoms, 1 face) to 18 min (at most 200 atoms, 6 faces) on 16 vCPUs (AMD EPYC), summing to 48 min.", "r²SCAN relaxation in a fixed cell, 8 runs (cell with vacuum): from 12 s (56 atoms, 9 k-points, 6 steps) to 74 s (168 atoms, 3 k-points, 11 steps) on 16 vCPUs, summing to 5.9 min.", "r²SCAN single point, 13 runs: from 10 s (56 atoms, 12 k-points, cell with vacuum) to 1.8 min (168 atoms, 8 k-points, cell with vacuum) on 16 vCPUs, summing to 8.5 min.", "r²SCAN single point, 2 runs (56 atoms, 4 k-points, cell with vacuum): 35 to 48 s each on 4 vCPUs (Intel Xeon).", "r²SCAN single point with band energies, 4 runs (cell with vacuum): from 45 s (112 atoms, 12 k-points, bands at 16 k-points) to 3.7 min (168 atoms, 8 k-points, bands at 14 k-points) on 16 vCPUs, summing to 9.5 min.", "r²SCAN single point with band energies, 2 runs (56 atoms, bands at 1 k-point): 34 s (8 k-points) and 40 s (12 k-points) on 4 vCPUs (Intel Xeon).", "HSE06 single point with band energies (56 atoms, 8 k-points, bands at 1 k-point): 28 s on 32 vCPUs (Intel Xeon).", "HSE06 single point, 4 runs (cell with vacuum): from 31 s (56 atoms, 4 k-points) to 2.1 min (112 atoms, 2 k-points) on 16 vCPUs, summing to 5.0 min.", "Together these used 21 vCPU-hours.", "These runs were for 4 cuts of its faces together."]}}